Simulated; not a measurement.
{"formula": "Cs4K3NaBr8", "space_group": "R-3m", "property": "orbital make-up of the electronic states", "method": {"name": "r²SCAN+rVV10, with Löwdin's projections of the states", "program": "our DFT code", "known_error": "In our tests on 61 crystals, our DFT code and VASP agreed within 0.05 eV on a centre and 1 point on a share nine times in ten, but another choice of orbitals often changes a share by 10 to 60% of itself, and typically moves a centre by 0.1 eV, or by 0.3 for an early metal's d and 0.7 for a metal's p."}, "notes": ["Our DFT code projects the states on free atoms' orbitals, made orthogonal by Löwdin's method, and our own script averages over energy, so counts and shares are approximate.", "A shell's centre is the mean energy of the middle 80% of its filled states, over all its element's atoms, and its marks are the means around their 10% and 90% points. Its count includes its share of the bonds, so a formally empty shell has one too.", "Energies are from the valence-band top, and states are counted down to −17 eV. A shell may have gaps between its marks, so its centre is a mean and needn't be a level. Weight in a distant band can pull a mark far out, and the centre too.", "The shares of the highest filled and the lowest empty state are means over any states that are degenerate with them. Those within 0.3 eV can differ, since a flatter band nearby can outweigh that state.", "The empty d shell of Cs isn't projected on, so the other atoms' shares take in part of that weight.", "These states are calculated without spin–orbit coupling, which would split Br 4p and Cs 5p.", "The remaining notes are on the crystal's structure and ground state.", "The gap of a halide in r²SCAN+rVV10 is typically 25 to 35% too narrow, by our tests."], "caution": "Some of these results are doubtful; see the notes after them.", "values": {"filled_shells": {"Cs 5p": {"electrons_per_atom": 6.0, "centre_eV": -6.44, "lower_mark_eV": -6.8, "upper_mark_eV": -6.3}, "K 3p": {"electrons_per_atom": 6.0, "centre_eV": -11.4, "lower_mark_eV": -11.6, "upper_mark_eV": -11.3}, "Br 4p": {"electrons_per_atom": 5.8, "centre_eV": -0.45, "lower_mark_eV": -0.9, "upper_mark_eV": -0.1}}, "shares_within_0.3_eV_of_the_valence_band_top_percent": {"Br 4p": 97, "the rest": 3}, "shares_within_0.3_eV_of_the_conduction_band_bottom_percent": {"Br 4p": 2, "the rest": 98}, "shares_of_the_highest_filled_state_percent": {"Br 4p": 98, "the rest": 2}, "shares_of_the_lowest_empty_state_percent": {"the rest": 100}}, "structure": {"cell": {"a": 9.511, "c": 24.071}, "sites": [["Cs", "3a", 0, 0, 0], ["Cs", "9e", 0.5, 0, 0], ["K", "9d", 0.5, 0, 0.5], ["Na", "3b", 0, 0, 0.5], ["Br", "6c", 0, 0, 0.2402], ["Br", "18h", 0.1607, 0.8393, 0.5713]], "relaxed_in": "r²SCAN+rVV10", "starting_structure": "a calculated one from the Alexandria database"}, "ground_state": {"method": "r²SCAN+rVV10", "program": "our DFT code", "energy_above_hull_meV_per_atom": 45, "magnetic_order": "none"}, "notes_on_the_results": {"notes": ["The highest energy at which Cs 5p holds most of the states is −6.25 eV, and the next band begins 4.95 eV above that. The highest energy at which K 3p holds most of the states is −11.25 eV, and the next band begins 4.45 eV above that.", "The rest of the states lies in shells that aren't named, such as most elements' outer s, or in no orbital, as between the atoms. At the conduction-band bottom it is so large that the named shells are a poor description. Most metals' empty p shells aren't projected on, so their neighbours' counts and shares take in part of that weight."]}, "run_times": {"this_property": ["Our DFT code, r²SCAN+rVV10 single point with density of states (16 atoms, 4×4×4 k-mesh, 7×7×7 k-mesh for the density of states): 38 s on 16 vCPUs (Intel Xeon)."]}}